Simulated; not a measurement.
{"material": "amorphous In₇₇Sn₁₇Ga₆ oxide", "nominal_atomic_percent": {"Ga": 2.32, "In": 29.79, "O": 61.32, "Sn": 6.58}, "how_its_cells_were_made": "The learned potential PET-MAD-S 1.6 cooled 6 melts of about 101 atoms (starting temperature 3100 to 3600 K) at 73 to 210 K/ps, with its pressure corrected to DFT's, to 45% of their starting temperature, and then to 300 K in a few ps. VASP, in r²SCAN+rVV10 without spin, then relaxed each glass's atoms and volume at 0 K. Springs kept the hot anions from pairing. So fast a quench leaves more disorder than a real glass has, and the composition may really crystallise or unmix.", "cell": "Number 3 of 6. One cell's values scatter about the glass's.", "atoms_in_the_cell": {"Ga": 2, "In": 30, "O": 62, "Sn": 7}, "structure": {"method": "A learned potential's quench, last relaxed in r²SCAN+rVV10 by our DFT code.", "cubic_cell_side_angstrom": 11.012, "positions_angstrom": {"Ga": [[2.46, 10.99, 9.51], [0.51, 6.12, 6.76]], "In": [[9.36, 10.71, 3.9], [7.03, 6.35, 9.84], [10.79, 4.76, 3.64], [8.48, 2.65, 5.49], [1.09, 1.26, 5.33], [7.49, 9.32, 0.69], [5.43, 7.13, 1.95], [5.34, 3.86, 0.31], [10.63, 8.01, 1.55], [0.77, 8.77, 4.64], [3.89, 5.8, 8.39], [10.14, 6.89, 9.46], [8.49, 5.55, 6.75], [10.66, 2.86, 0.51], [10.32, 3.12, 8.19], [4.84, 8.17, 5.71], [7.19, 0.42, 8.98], [4.37, 0.61, 6.92], [2.06, 5.72, 0.41], [2.54, 3.6, 6.41], [4.81, 8.8, 9.13], [5.67, 4.65, 4.39], [2.65, 6.46, 4.18], [7.77, 8.72, 6.85], [8.22, 5.05, 1.54], [10.33, 10.72, 7.32], [10.43, 10.83, 10.43], [5.95, 10.31, 3.68], [7.71, 1.56, 1.97], [2.56, 2.92, 9.7]], "O": [[4.71, 6.87, 3.97], [8.97, 7.29, 5.7], [6.6, 0.16, 11.0], [0.99, 10.1, 6.23], [8.27, 7.19, 8.3], [6.25, 5.67, 0.76], [4.59, 3.98, 2.44], [0.18, 7.73, 7.68], [10.16, 0.83, 1.31], [5.0, 9.32, 2.0], [3.57, 4.78, 10.28], [7.44, 7.79, 2.09], [5.17, 7.32, 7.6], [1.55, 2.47, 1.99], [3.45, 9.95, 7.95], [8.7, 1.62, 3.79], [10.31, 1.64, 6.44], [6.33, 9.82, 7.95], [9.74, 6.38, 2.61], [4.16, 2.17, 0.14], [9.54, 4.42, 5.26], [6.05, 1.61, 7.84], [6.45, 5.33, 6.34], [9.46, 8.99, 0.08], [9.0, 10.48, 8.86], [6.35, 2.87, 5.41], [9.81, 1.95, 9.81], [4.19, 3.84, 7.63], [1.31, 2.86, 7.92], [6.83, 8.57, 4.8], [8.89, 10.24, 5.91], [3.38, 1.31, 8.71], [3.7, 10.08, 10.71], [5.66, 1.09, 2.57], [0.61, 6.46, 4.93], [7.78, 10.48, 2.5], [10.33, 5.26, 7.91], [3.51, 7.19, 1.01], [9.97, 8.76, 3.51], [7.32, 5.53, 3.46], [2.18, 5.56, 7.11], [9.77, 3.73, 2.11], [3.54, 4.56, 4.76], [0.88, 10.13, 8.9], [1.22, 3.29, 4.56], [3.07, 1.66, 5.64], [1.92, 8.15, 3.04], [2.92, 7.59, 9.1], [2.67, 8.05, 5.82], [4.79, 10.26, 5.36], [0.52, 0.03, 3.73], [7.31, 3.17, 0.85], [8.86, 5.78, 10.67], [0.55, 7.04, 10.98], [1.0, 9.63, 1.05], [6.19, 8.14, 10.53], [1.78, 5.21, 2.55], [1.39, 0.98, 10.75], [0.98, 4.07, 10.56], [8.26, 3.41, 7.5], [3.06, 10.99, 2.16], [6.12, 4.6, 9.22]], "Sn": [[1.94, 8.68, 7.67], [2.78, 3.51, 3.13], [2.94, 9.02, 1.49], [8.3, 7.32, 3.83], [4.71, 0.46, 0.94], [1.14, 0.53, 1.82], [6.16, 3.59, 7.42]]}}, "density": {"method": "The volume that VASP's r²SCAN+rVV10 gave after the learned potential's quench.", "known_error": "It was 4% from the measured density (root mean square) in 45 oxide glasses and dense films.", "g_per_cm3": 6.72}, "thermal_conductivity": {"method": "Calculated by the harmonic theory of Allen and Feldman, in r²SCAN+rVV10 without spin, by our plane-wave PAW DFT code. That relaxed the cell's atoms again at its volume, to 0.003 eV/Å, and found its force constants by perturbation theory, at 500 eV and Γ. They were interpolated to 4×4×4 wavevectors, with the long-ranged forces of the Born charges. A mode's diffusivity sums its couplings to the others by the heat flux, and we gave that sum's delta function a Gaussian's standard deviation of 1 meV, which is four spacings of the lower half of the modes. The modes have Bose–Einstein statistics, and the structure is frozen at every temperature. Anharmonicity, the long free paths of sound waves, any electrons' heat and a film's interfaces are left out.", "known_error": "It usually reads low, and it failed its check on films. For about 55 bulk oxide glasses at room temperature, it gave a median 0.8 of the measured value, and 0.65 to 1.1 for eight in ten. About a quarter of those were measured as diffusivities, which we multiplied by our own heat capacities. For 19 oxide and nitride films the median was 0.8 too, but that range was 0.5 to 1.6, and it predicted the changes between one laboratory's films no better than assuming none. In–Zn and In–Ga–Zn oxides read 0.45 to 0.75, and no oxide of Hf or Zr could be checked. Other temperatures are nearly unchecked, and the cold values can be much lower still, as Si₃N₄'s was at 100 K.", "at_300_k_w_per_m_k": 0.742, "along_x_y_and_z_at_300_k_w_per_m_k": [0.766, 0.724, 0.736], "by_temperature_w_per_m_k": {"100 K": 0.424, "150 K": 0.551, "200 K": 0.639, "250 K": 0.7, "300 K": 0.742, "400 K": 0.792, "500 K": 0.82, "600 K": 0.836}}, "dielectric_response": {"method": "Perturbation theory in r²SCAN+rVV10 by our DFT code, on a shifted 2×2×2 mesh, with the ions' part from the harmonic modes at Γ. One soft mode can dominate that part in a cell.", "known_error": "These weren't themselves checked against measurements. In 356 oxide cells both constants were a median 2% above those of a method in VASP, whose static constant erred by about 25% against measured oxides. That one was 1.6 to 1.8 times too high for five of nine films with much La or Zr, and only 0.4 to 0.6 of the four highest measured constants, those of Nb₂O₅, SrTa₂O₆, LaLuO₃ and a bismuth borate.", "electronic_dielectric_constant": 4.46, "static_dielectric_constant": 16.1, "mean_born_charges_e": {"Ga": 2.92, "In": 3.28, "O": -2.13, "Sn": 3.98}}, "notes_on_the_results": {"remarks": ["2 of the 6 melts showed Bragg peaks at first, and ended amorphous only when cooled again, faster."]}, "run_times": ["r²SCAN+rVV10 relaxation, perturbation theory with a field and Allen–Feldman sums in our DFT code (101 atoms): 757 s on 16 vCPUs (AMD EPYC)."]}